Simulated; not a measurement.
{"formula": "La3Ir4Sn4", "space_group": "I-43m", "property": "Mössbauer parameters", "of": {"nucleus": "193Ir"}, "method": {"name": "r²SCAN", "program": "dft", "known_error": "These runs use the DFT code's usual PAW data, as the ground state did."}, "notes": ["The hyperfine field rests on the calculated magnetic order, leaves out its orbital and dipolar parts, which can be as large, and isn't given as a value. It has hardly been tested at this nucleus, and may be several times off.", "Spin–orbit coupling is left out, which can move the gradients at and beside Ir and Sn. In our tests it moved some heavy elements' by next to nothing, and Bi's in Bi₂Se₃ by over half.", "The gradients are those of the magnetic state, whose order, uneven filling of the orbitals or slight distortion can give a site a gradient or an asymmetry that the structure's symmetry forbids."], "caution": "The crystal's structure or ground state is in some doubt; see the notes after the results.", "structure": {"cell": {"a": 8.071}, "sites": [["La", "6b", 0, 0.5, 0.5], ["Ir", "8c", 0.1235, 0.1235, 0.1235], ["Sn", "8c", 0.305, 0.305, 0.305]], "relaxed_in": "r²SCAN", "starting_structure": "a guess, made by putting other elements into a structure that a learned potential had relaxed, and scaling its cell"}, "values": {"sites": {"Ir": {"isomer_shift_mm_per_s": -0.6, "quadrupole_splitting_mm_per_s": -0.6, "Vzz_1e21_V_per_m2": -3.88, "asymmetry": 0, "Vzz_axis": "along ⟨111⟩ (towards a neighbouring Sn)", "contact_hyperfine_field_T": null}}}, "ground_state": {"method": "r²SCAN", "program": "dft", "energy_above_hull_meV_per_atom": 137, "magnetic_order": "ferromagnetic", "kind_of_order_is_decided_in_this_method": false}, "notes_on_the_results": {"notes": ["The parameters are for atoms at rest. Velocities are for the γ ray of 73 keV. The splitting has the sign of eQVzz, for the ground level's tabulated quadrupole moment Q of +751 mb (Stone, IAEA, INDC(NDS)-0833, 2021).", "At Ir the calculation gives a contact hyperfine field of −5.9 T, counted as positive along the crystal's net spin moment.", "By Löwdin's projections in the DFT code, Ir's d orbitals hold 8.10 electrons, and dxy + dx²−y² − (dxz + dyz)/2 − dz² is +0.08, with z along the axis of Vzz. These counts move charge from anions to cations, so they compare only between sites with like neighbours, and to about 0.03 electron. A positive imbalance makes Vzz more positive, but uneven p orbitals, which aren't counted, often outweigh it.", "The isomer shift is against Ir metal, from the density at the nucleus by a straight line that is fitted to the measured shifts of 7 sites. So few sites make the known error itself unsure, and five of them are complex ions, which we calculated in salts of our own choice.", "The remaining notes are on the crystal's structure and ground state.", "DFT often gives a metal weak moments that the real one lacks, so this one's may not be real.", "Spin–orbit coupling takes the ground state's density of states at the Fermi level from 0.16 to 0.22 per eV per atom."]}, "run_times": {"this_property": ["r²SCAN single point with electric field gradients (11 atoms, 9×9×9 k-mesh, spin-polarised): 4.3 min on 4 vCPUs (Intel Xeon).", "r²SCAN single point with electric field gradients on a coarser k-mesh as a check (11 atoms, 7×7×7 k-mesh, spin-polarised): 1.7 min on 4 vCPUs (Intel Xeon).", "r²SCAN single point (11 atoms, 7×7×7 k-mesh, spin-polarised): 72 s on 4 vCPUs (AMD EPYC).", "Together these used 29 vCPU-minutes."]}}